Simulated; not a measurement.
{"formula": "Ti2Fe3Ge2", "space_group": "R3m", "property": "Bader charges", "method": {"name": "r²SCAN, with Bader's analysis of the density", "program": "our DFT code", "known_error": "In our tests on over 100 crystals, our DFT code's and VASP's mean charges of an element differed by 0.01 e in the median, and by about 0.3 e at most, in perchlorates, where our DFT code's match a calculation with all the electrons."}, "notes": ["Sites are numbered by element in the order of the structure's list, and are given only where an element's atoms differ by 0.05 e or more.", "A Bader charge is not an oxidation state: in a salt it's usually smaller, and in an alloy it also counts how the atoms share the space.", "Our own script averages the atoms' charges, and gives any maximum of the density on a bond between two like atoms of a non-metal or metalloid to those atoms.", "Electrons between the atoms, as in an electride, count as an atom's unless the density has a maximum there.", "The remaining notes are on the crystal's structure and ground state.", "r²SCAN puts the magnetic metals Cr, Fe and Co too low in energy beside many of their compounds, so one that has been made can seem unstable, most of all where that element is among its competing phases.", "r²SCAN can give a metal moments that are too large, or that the real one lacks, and can choose the wrong order."], "caution": "The crystal's structure or ground state is in some doubt; see the notes after the results.", "structure": {"cell": {"a": 4.077, "c": 19.549}, "sites": [["Ti", "3a", 0, 0, 0], ["Ti", "3a", 0, 0, 0.4841], ["Fe", "3a", 0, 0, 0.1236], ["Fe", "3a", 0, 0, 0.6141], ["Fe", "3a", 0, 0, 0.8714], ["Ge", "3a", 0, 0, 0.2468], ["Ge", "3a", 0, 0, 0.741]], "relaxed_in": "r²SCAN", "starting_structure": "a calculated one from the Open Quantum Materials Database"}, "values": {"mean_charges_e": {"Ti": 1.32, "Fe": -0.49, "Ge": -0.59}, "charges_of_unlike_sites_e": {"Ti1": 1.35, "Ti2": 1.28, "Fe1": -0.73, "Fe2": -0.5, "Fe3": -0.23, "Ge1": -0.49, "Ge2": -0.68}, "mean_basin_volumes_Å3": {"Ti": 9.9, "Fe": 13.2, "Ge": 17.2}}, "ground_state": {"method": "r²SCAN", "program": "our DFT code", "energy_above_hull_meV_per_atom": 190, "magnetic_order": "ferromagnetic", "kind_of_order_is_decided_in_this_method": false}, "notes_on_the_results": {"notes": ["The remaining notes are on the crystal's structure and ground state.", "The magnetic order is undecided, since the lowest states are too close to rank with confidence."]}, "run_times": {"this_property": ["Our DFT code, r²SCAN single point with Bader charges (7 atoms, 864 k-points, spin-polarised): 3.2 min on 4 vCPUs (Intel Xeon)."]}}